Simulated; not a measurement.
{"formula": "Zn5Ga", "space_group": "Cmmm", "property": "Bader charges", "method": {"name": "r²SCAN, with Bader's analysis of the density", "program": "our DFT code", "known_error": "In our tests on over 100 crystals, our DFT code's and VASP's mean charges of an element differed by 0.01 e in the median, and by about 0.3 e at most, in perchlorates, where our DFT code's match a calculation with all the electrons."}, "notes": ["A Bader charge is not an oxidation state: in a salt it's usually smaller, and in an alloy it also counts how the atoms share the space.", "Our own script averages the atoms' charges, and gives any maximum of the density on a bond between two like atoms of a non-metal or metalloid to those atoms.", "Electrons between the atoms, as in an electride, count as an atom's unless the density has a maximum there."], "structure": {"cell": {"a": 3.892, "b": 11.722, "c": 3.9}, "sites": [["Zn", "2a", 0, 0, 0], ["Zn", "4i", 0, 0.3314, 0], ["Zn", "4j", 0, 0.1688, 0.5], ["Ga", "2c", 0.5, 0, 0.5]], "relaxed_in": "r²SCAN", "starting_structure": "a calculated one from the Alexandria database"}, "values": {"mean_charges_e": {"Zn": 0.03, "Ga": -0.13}, "mean_basin_volumes_Å3": {"Zn": 14.5, "Ga": 16.6}}, "ground_state": {"method": "r²SCAN", "program": "our DFT code", "energy_above_hull_meV_per_atom": 52, "magnetic_order": "none"}, "run_times": {"this_property": ["Our DFT code, r²SCAN single point with Bader charges (6 atoms, 972 k-points): 29 s on 4 vCPUs (Intel Xeon)."]}}